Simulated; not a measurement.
{"film": "amorphous As₂Se₃", "guest": "Sb", "method": "Plane-wave PAW DFT in our DFT code, at Γ, in fixed periodic cells with one added atom of the guest. Many starts were proposed by a learned potential, and r²SCAN found every structure here, with a cutoff of 330 eV, coarse grids and a held total spin. Energies are single points at those structures, with a free spin and the program's search for lower electronic states, in r²SCAN, r²SCAN+rVV10 and PBEsol at 570 eV, and in HSE06 and DD-PBE0 at 510 eV. (The cutoffs are smooth, and the program's warnings quote their upper ends, 10% higher.) Another method may prefer another site, spin or path than r²SCAN's. DD-PBE0 is PBE0 with 1/ε∞ of exact exchange, here 0.13. A full shell with a wide gap was tested for a magnetic state only in r²SCAN. There is no spin–orbit coupling, and no thermal or zero-point term. A cell's highest filled and lowest empty Kohn–Sham levels are given where they lie at the guest, shifted for its images, which can put them outside the gap.", "cells": "The film is modelled by 6 periodic cells, with no surface, which were chosen from 10 for a low energy and a wide gap. First a learned NEP potential quenched them from the melt at a median rate of about 0.5 K/ps under 0.3 GPa, and the learned PET-MAD-S 1.6 annealed those. r²SCAN, in an earlier build of our DFT code, then aged each by keeping whichever of over 100 local disturbances lowered it, and r²SCAN+rVV10 relaxed it to zero stress. This record uses 2 of them.", "check_against_measurements": "We found no measured energy of solution or charge level to check these against. The charges missed their comparison: cells with Cu, Ag or Au are stablest at −1 at mid-gap, while tracers of all three drift as about +1 in the real glass. In HSE06, +1 lies under 0.1 eV higher (4% of the gap or less). The guest's Bader charge is nearly the same at both, so the glass holds the two further electrons. Ten ions' bonds in silica, two silicate glasses and As₂Se₃ were a mean of 3.7% from those in X-ray absorption, and mostly too long, which missed our mark of 3%. The measured ions have compensating charges nearby, which these lack, and six are in a glass of another composition.", "known_errors": "Cells scatter by a median 0.14 eV, and in 10 trials another seed's first search moved the stablest energy by a mean of 0.15 eV (each about 6% of a typical one), and at worst by 0.65 eV. In cells four times as large, 9 energies at charge +1 moved by a mean of 0.02 eV (about 1%), 16 at +2 by 0.10 eV (2%), and 10 at higher charges by 0.25 eV (5%), and at worst by 0.53 eV. About a tenth of charged sites have a potential that is centred away from the guest, and can be further off. VASP's r²SCAN, at the same structures, differed from 21 energies of solution by a mean of 0.04 eV (1.5%). A search twice as hard found a site over 0.1 eV lower for 16 of 81 charges, and ended that much higher for 3. Real films have rarer and deeper sites, and other defects, than a few small cells do, and their density may differ.", "film_alone": {"atoms_in_a_cell": {"As": 42, "Se": 63}, "density_g_per_cm3": 4.47, "r²SCAN_permittivity_at_Γ_as_a_median_of_three_cells": {"static": 10.57, "optical": 7.47}, "gap_at_Γ_eV": {"r²SCAN": 1.52, "r²SCAN+rVV10": 1.5, "PBEsol": 1.23, "HSE06": 2.0, "DD-PBE0": 2.0}, "flaws_summed_over_these_cells": {"As with 4 bonds": 1, "Se with 3 bonds": 2, "Se with 1 bonds": 1}}, "definitions": "An energy of solution is that of moving one atom from its own crystal (rhombohedral Sb, relaxed in each semilocal method on a dense mesh), or from the vacuum, to the lowest site found in a cell. Any electrons go to or from the middle of that method's gap. A real contact sets another Fermi level, and each eV higher adds the charge × 1 eV, so a negative energy needn't mean that the metal dissolves. A charge is the whole cell's, and needn't be the guest's oxidation state. Its images are corrected by Kumagai and Oba's scheme. Charges from −1 to +5 were tried. A learned potential relaxed over 100 starts in a cell, in its voids and its bonds, and at each charge r²SCAN relaxed the lowest few and some others. The guest replaces no atom, so a slow reaction with the film could end lower. A charge has values only if r²SCAN leaves no loose electron, hole or spin in the film in at least half of the cells, though the film's own bonds may take up or give a pair of electrons. A level under 0 or over the gap lies in a band. Two of the film's atoms count as bonded up to 0.33 Å over their covalent radii's sum, unless both are Si, Ge, B or P and they share two or more N, O or C neighbours. A bond is listed as broken or made only if their distance also changes by over 0.5 Å, and a metal's contacts with metals, Si or Ge aren't listed.", "stablest_charge_at_mid-gap": {"r²SCAN": "+1", "r²SCAN+rVV10": "+1", "PBEsol": "+1", "HSE06": "+1", "DD-PBE0": "+1"}, "its_mean_energy_of_solution_eV": {"from_its_crystal": {"r²SCAN": -0.03, "r²SCAN+rVV10": -0.19, "PBEsol": -0.26}, "from_the_free_atom": {"r²SCAN": -2.57, "r²SCAN+rVV10": -2.98, "PBEsol": -3.36, "HSE06": -2.46, "DD-PBE0": -2.54}}, "references'_moments_μB": {"the_free_atom": 3.0}, "mean_charge_levels_over_the_valence_edge_eV": {"r²SCAN": {"+5/+3": -0.25, "+3/+1": -0.09, "+1/−1": 0.83}, "r²SCAN+rVV10": {"+5/+3": -0.26, "+3/+1": -0.09, "+1/−1": 0.82}, "PBEsol": {"+5/+3": -0.22, "+3/+1": -0.09, "+1/−1": 0.72}, "HSE06": {"+5/+3": 0.03, "+3/+1": 0.21, "+1/−1": 1.12}, "DD-PBE0": {"+5/+3": 0.07, "+3/+1": 0.21, "+1/−1": 1.1}}, "methods_agree_on": {"the_stablest_charge": true, "the_sign_from_its_crystal": true, "the_sign_from_the_free_atom": true}, "by_charge": {"−1": {"mean_from_its_crystal_eV": {"r²SCAN": 0.11, "r²SCAN+rVV10": -0.06, "PBEsol": -0.05}, "mean_from_the_free_atom_eV": {"r²SCAN": -2.43, "r²SCAN+rVV10": -2.85, "PBEsol": -3.15, "HSE06": -2.22, "DD-PBE0": -2.34}, "r²SCAN_lowest_sites": {"cell 1": {"from_its_crystal_eV": 0.17, "charge_correction_in_that_eV": 0.1, "film's_bonds_changed": {"broken": {"As–Se": 1, "Se–Se": 1}, "made": {"As–Se": 1}}, "neighbours_Å": "Se 2.58, Se 2.62, As 2.74", "guest's_Bader_charge_e": 0.69, "cell's_moment_μB": 0, "atoms_within_3.6_Å_of_the_guest_xyz": "Se 2.20 -1.09 0.79; Se -0.57 -0.01 2.55; As 0.89 -2.53 -0.59; Se 1.09 0.11 -3.10; Se -2.55 2.10 -0.90"}, "cell 2": {"from_its_crystal_eV": 0.04, "charge_correction_in_that_eV": 0.05, "film's_bonds_changed": {"broken": {"As–Se": 4}, "made": {"As–Se": 2}}, "neighbours_Å": "Se 2.60, As 2.69, As 2.84, Se 3.04", "guest's_Bader_charge_e": 0.71, "cell's_moment_μB": 0, "atoms_within_3.6_Å_of_the_guest_xyz": "Se 1.10 0.95 -2.17; As -2.16 1.58 0.26; As 1.17 1.73 1.92; Se -1.44 -1.63 -2.12; As 0.81 -2.61 -1.84; Se -2.42 -1.93 1.30; Se -1.17 2.05 2.44; As 3.11 -0.27 -1.46; Se 2.21 -1.75 1.98"}}}, "0": {"mean_from_its_crystal_eV": {"r²SCAN": 0.12, "r²SCAN+rVV10": -0.05, "PBEsol": -0.04}, "mean_from_the_free_atom_eV": {"r²SCAN": -2.42, "r²SCAN+rVV10": -2.84, "PBEsol": -3.14, "HSE06": -2.27, "DD-PBE0": -2.34}, "r²SCAN_lowest_sites": {"cell 1": {"from_its_crystal_eV": 0.35, "film's_bonds_changed": {"broken": {"Se–Se": 1}}, "neighbours_Å": "Se 2.58, Se 2.62", "guest's_Bader_charge_e": 0.69, "cell's_moment_μB": 1.0, "guest's_Hirshfeld_moment_μB": 0.58, "highest_filled_level": {"over_the_film's_valence_edge_eV": 0.76, "share_on_the_guest": 0.42}, "atoms_within_3.6_Å_of_the_guest_xyz": "Se -0.14 2.42 0.90; Se 2.60 0.12 -0.34; Se -2.72 -0.27 1.67; Se 0.04 -3.14 1.37; Se 1.05 -2.24 -2.60"}, "cell 2": {"from_its_crystal_eV": -0.12, "film's_bonds_changed": {"broken": {"As–Se": 3, "Se–Se": 1}, "made": {"As–Se": 2}}, "neighbours_Å": "Se 2.60, Se 2.60, Se 2.63", "guest's_Bader_charge_e": 0.92, "cell's_moment_μB": 1.0, "atoms_within_3.6_Å_of_the_guest_xyz": "Se -0.73 1.62 -1.89; Se 1.30 1.83 1.32; Se -2.11 0.20 1.56; Se 3.05 -0.72 -1.12; Se 2.09 -1.70 2.35"}}}, "+1": {"mean_from_its_crystal_eV": {"r²SCAN": -0.03, "r²SCAN+rVV10": -0.19, "PBEsol": -0.26}, "mean_from_the_free_atom_eV": {"r²SCAN": -2.57, "r²SCAN+rVV10": -2.98, "PBEsol": -3.36, "HSE06": -2.46, "DD-PBE0": -2.54}, "r²SCAN_lowest_sites": {"cell 1": {"from_its_crystal_eV": 0.21, "charge_correction_in_that_eV": 0.14, "film's_bonds_changed": {"broken": {"Se–Se": 1}}, "neighbours_Å": "Se 2.57, Se 2.58, Se 2.89", "guest's_Bader_charge_e": 0.97, "cell's_moment_μB": 0, "atoms_within_3.6_Å_of_the_guest_xyz": "Se -0.28 2.26 1.20; Se 2.56 -0.17 0.32; Se 0.70 1.13 -2.57; Se 0.08 -2.79 1.76; Se 0.92 -2.37 -2.13; Se -2.76 -0.24 2.14"}, "cell 2": {"from_its_crystal_eV": -0.26, "charge_correction_in_that_eV": 0.11, "film's_bonds_changed": {"broken": {"As–Se": 2, "Se–Se": 1}, "made": {"As–Se": 2}}, "neighbours_Å": "Se 2.59, Se 2.60, Se 2.65", "guest's_Bader_charge_e": 0.94, "cell's_moment_μB": 0, "atoms_within_3.6_Å_of_the_guest_xyz": "Se 1.37 1.85 1.18; Se -0.64 1.55 -1.99; Se -2.05 0.42 1.62; Se 3.04 -0.73 -1.19; Se 2.08 -1.71 2.26"}}}, "+3": {"mean_from_its_crystal_eV": {"r²SCAN": 1.68, "r²SCAN+rVV10": 1.49, "PBEsol": 1.15}, "mean_from_the_free_atom_eV": {"r²SCAN": -0.86, "r²SCAN+rVV10": -1.3, "PBEsol": -1.95, "HSE06": -0.87, "DD-PBE0": -0.97}, "r²SCAN_lowest_sites": {"cell 1": {"from_its_crystal_eV": 1.78, "charge_correction_in_that_eV": 0.87, "film's_bonds_changed": {"broken": {"Se–Se": 1}, "made": {"As–Se": 1, "Se–Se": 1}}, "neighbours_Å": "Se 2.56, Se 2.58, Se 2.80", "guest's_Bader_charge_e": 0.97, "cell's_moment_μB": 0, "atoms_within_3.6_Å_of_the_guest_xyz": "Se -0.13 0.59 -2.49; Se -1.39 2.06 0.70; Se -2.36 -1.49 0.22; Se 1.14 0.14 3.32"}, "cell 2": {"from_its_crystal_eV": 1.58, "charge_correction_in_that_eV": 0.96, "film's_bonds_changed": {"broken": {"As–Se": 1}}, "neighbours_Å": "Se 2.62, Se 2.65, Se 2.72", "guest's_Bader_charge_e": 0.98, "cell's_moment_μB": 0, "atoms_within_3.6_Å_of_the_guest_xyz": "Se -1.31 1.48 -1.71; Se -1.74 0.88 1.80; Se -1.69 -2.07 -0.47; Se 1.66 -1.95 2.24; Se 2.73 0.23 -2.07"}}}, "+5": {"mean_from_its_crystal_eV": {"r²SCAN": 3.71, "r²SCAN+rVV10": 3.52, "PBEsol": 2.82}, "mean_from_the_free_atom_eV": {"r²SCAN": 1.17, "r²SCAN+rVV10": 0.73, "PBEsol": -0.28, "HSE06": 1.06, "DD-PBE0": 0.89}, "r²SCAN_lowest_sites": {"cell 1": {"from_its_crystal_eV": 4.02, "charge_correction_in_that_eV": 2.19, "film's_bonds_changed": {"broken": {"As–Se": 3}, "made": {"As–Se": 2, "Se–Se": 1}}, "neighbours_Å": "Se 2.57, Se 2.88, Se 2.89, Se 2.90, Se 2.95", "guest's_Bader_charge_e": 1.01, "cell's_moment_μB": 0, "atoms_within_3.6_Å_of_the_guest_xyz": "Se 2.48 -0.67 0.02; Se 0.50 -0.10 -2.84; Se 0.01 -0.95 2.73; Se 0.47 2.30 1.70; Se -0.26 -2.94 -0.09; As -1.82 -0.98 -2.69; Se -3.13 1.23 1.23"}, "cell 2": {"from_its_crystal_eV": 3.39, "charge_correction_in_that_eV": 2.16, "film's_bonds_changed": {"broken": {"As–Se": 4}, "made": {"As–Se": 6}}, "neighbours_Å": "Se 2.62, Se 2.62, Se 2.69", "guest's_Bader_charge_e": 1.0, "cell's_moment_μB": 0, "atoms_within_3.6_Å_of_the_guest_xyz": "Se 0.16 1.82 -1.88; Se -2.59 -0.32 0.31; Se -0.45 2.12 1.59; Se -0.22 -1.39 -2.98; Se 3.08 1.15 0.69; As 1.63 0.20 -2.94"}}}}, "charges_with_no_value": {"+2": "In r²SCAN a hole lies in the film, or in a new bond between its anions, in most or all of the cells.", "+4": "In r²SCAN a hole lies in the film, or in a new bond between its anions, in most or all of the cells."}, "doubts": ["Some of these results are doubtful; see the notes after them."], "notes_on_the_results": {"doubts": ["At charge −1 in cell 1, the guest binds to or undoes a flaw of the cell's own (As with 4 bonds, Se with 3 bonds), which may hold some of the charge, and may be rarer in a real film.", "At charge −1 in cell 2, the guest binds to or undoes a flaw of the cell's own (Se with 1 bonds, Se with 3 bonds), which may hold some of the charge, and may be rarer in a real film.", "At charge 0 in cell 2, in r²SCAN, r²SCAN+rVV10, PBEsol, HSE06 and DD-PBE0, much of the spin lies in the film, away from the guest.", "At charge 0 in cell 2, the guest binds to or undoes a flaw of the cell's own (Se with 1 bonds, Se with 3 bonds), which may hold some of the charge, and may be rarer in a real film.", "At charge +1 in cell 2, the guest binds to or undoes a flaw of the cell's own (Se with 1 bonds), which may hold some of the charge, and may be rarer in a real film.", "At charge +3 in cell 1, the guest binds to or undoes a flaw of the cell's own (As with 4 bonds), which may hold some of the charge, and may be rarer in a real film.", "At charge +3 in cell 2, the guest binds to or undoes a flaw of the cell's own (Se with 1 bonds, Se with 3 bonds), which may hold some of the charge, and may be rarer in a real film.", "At charge +5 in cell 1, the guest binds to or undoes a flaw of the cell's own (Se with 3 bonds), which may hold some of the charge, and may be rarer in a real film.", "At charge +5 in cell 2, the guest binds to or undoes a flaw of the cell's own (Se with 1 bonds), which may hold some of the charge, and may be rarer in a real film."]}, "run_times": ["the guest's starting places, by geometry alone, 2 runs: 9 to 11 s each on 4 vCPUs (AMD EPYC 9755).", "relaxations with a learned potential, and not DFT, 28 runs (106 atoms): 5 to 25 s each on one shared H100.", "relaxations at each charge, in r²SCAN at the searches' cutoff, in our DFT code, 2 runs (106 atoms): 187 to 212 s each on one H100.", "single points in r²SCAN, then r²SCAN+rVV10, then PBEsol, with the search for lower states, in our DFT code, 12 runs (105 to 106 atoms): 141 to 742 s each on 8 vCPUs (AMD EPYC, AMD EPYC 9755).", "single points in HSE06, then DD-PBE0, with the search for lower states, in our DFT code, 2 runs (105 atoms): 23 to 62 s each on one H200.", "single points in HSE06, then DD-PBE0, with the search for lower states, in our DFT code, 10 runs (106 atoms): 39 to 57 s each on one H100.", "relaxations of the film with the guest taken out, in r²SCAN at the searches' cutoff, in our DFT code, 2 runs (105 atoms): 856 to 1,267 s each on 4 vCPUs (AMD EPYC 9755).", "single points in r²SCAN, with the search for lower states, in our DFT code, 2 runs (105 atoms): 240 to 722 s each on 8 vCPUs (AMD EPYC 9755).", "the free atom in r²SCAN, in our DFT code (1 atoms): 38 s on 8 vCPUs (AMD EPYC).", "the free atom in r²SCAN+rVV10, in our DFT code (1 atoms): 64 s on 8 vCPUs (AMD EPYC).", "the free atom in PBEsol, in our DFT code (1 atoms): 25 s on 8 vCPUs (AMD EPYC).", "the free atom in HSE06, in our DFT code (1 atoms): 30 s on 8 vCPUs (AMD EPYC).", "the free atom in DD-PBE0, in our DFT code (1 atoms): 34 s on 8 vCPUs (AMD EPYC 9755).", "the guest's own crystal, relaxed in r²SCAN, in our DFT code (2 atoms): 23 s on 8 vCPUs (AMD EPYC).", "the guest's own crystal, relaxed in r²SCAN+rVV10, in our DFT code (2 atoms): 21 s on 8 vCPUs (AMD EPYC).", "the guest's own crystal, relaxed in PBEsol, in our DFT code (2 atoms): 15 s on 8 vCPUs (AMD EPYC)."]}